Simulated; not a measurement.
{"formula": "Ti3Fe2Ag", "space_group": "P4/mmm", "property": "electric field gradients and quadrupole couplings", "method": {"name": "r²SCAN", "program": "dft", "known_error": "In our tests on 74 crystals, none a known magnet or with a U, 83 quadrupole couplings lay typically 10% from the measured ones, but small ones can be far off, and in four salts with nearly degenerate d orbitals Fe's Mössbauer splittings were mostly 1.6 to 3 times too large."}, "notes": ["The gradients are for atoms at rest. Vzz is the tensor's principal value of largest size. A coupling is the size of eQVzz/h, for the isotope's tabulated quadrupole moment Q (Stone, IAEA, INDC(NDS)-0833, 2021). A site's number counts its element's sites in the structure's order.", "The gradients are those of the magnetic state, whose order, uneven filling of the orbitals or slight distortion can give a site a gradient or an asymmetry that the structure's symmetry forbids. Where it makes a site's atoms differ, the largest is given. An NQR line leaves out the hyperfine field of that order, which would split it.", "The remaining notes are on the crystal's structure and ground state.", "r²SCAN puts the magnetic metals Cr, Fe and Co too low in energy beside many of their compounds, so one that has been made can seem unstable, most of all where that element is among its competing phases.", "r²SCAN can give a metal moments that are too large, or that the real one lacks, and can choose the wrong order."], "caution": "Some of these results are doubtful; see the notes after them.", "values": {"sites": {"Ti1": {"Vzz_1e21_V_per_m2": -0.38, "asymmetry": 0.0, "Vzz_axis": "along c (towards a neighbouring Ti)", "isotope": "49Ti", "quadrupole_coupling_size_MHz": 2.27, "highest_NQR_line_MHz": 0.487}, "Ti2": {"Vzz_1e21_V_per_m2": 1.2, "asymmetry": 0.0, "Vzz_axis": "along c", "isotope": "49Ti", "quadrupole_coupling_size_MHz": 7.15, "highest_NQR_line_MHz": 1.53}, "Fe": {"Vzz_1e21_V_per_m2": 0.31, "asymmetry": 0.0}, "Ag": {"Vzz_1e21_V_per_m2": -3.97, "asymmetry": 0.0}}}, "structure": {"cell": {"a": 2.998, "c": 9.814}, "sites": [["Ti", "1a", 0, 0, 0], ["Ti", "2g", 0, 0, 0.2981], ["Fe", "2h", 0.5, 0.5, 0.1562], ["Ag", "1d", 0.5, 0.5, 0.5]], "relaxed_in": "r²SCAN", "starting_structure": "a guess, made by putting other elements into a known structure and scaling its cell"}, "ground_state": {"method": "r²SCAN", "program": "dft", "energy_above_hull_meV_per_atom": 51, "magnetic_order": "antiferromagnetic"}, "notes_on_the_results": {"notes": ["At Fe and Ag, a coarser mesh of k-points may change the gradient by up to a quarter, or by 0.04 × 10²¹ V/m² where it is small."]}, "run_times": {"this_property": ["r²SCAN single point with electric field gradients, 2 runs (12 atoms, spin-polarised): 40 s (576 k-points) and 72 s (1,156 k-points) on 16 vCPUs (AMD EPYC)."]}}